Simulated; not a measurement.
{"formula": "Sr6N3H2I", "space_group": "P-3m1", "property": "band gap", "method": {"name": "HSE06, without phonons or spin–orbit coupling, but for the values that name the coupling", "program": "dft", "known_error": "In our tests on 150 semiconductors to which it gave 1 to 4 eV, HSE06 missed the measured gap by 0.3 eV on average, and was up to about 1 eV too narrow in ionic ones."}, "notes": ["The change that spin–orbit coupling makes to the gap is from HSE06 made self-consistent with it."], "values": {"band_gap_eV": 2.82, "gap_type": "direct", "valence_top_at": "M", "conduction_bottom_at": "M", "least_direct_gap_eV": 2.82, "band_gap_with_spin_orbit_eV": 2.8, "least_direct_gap_with_spin_orbit_eV": 2.8}, "structure": {"cell": {"a": 3.886, "c": 20.344}, "sites": [["Sr", "2c", 0, 0, 0.2403], ["Sr", "2d", "1/3", "2/3", 0.0659], ["Sr", "2d", "1/3", "2/3", 0.6279], ["N", "1a", 0, 0, 0], ["N", "2d", "1/3", "2/3", 0.3063], ["H", "2d", "1/3", "2/3", 0.8469], ["I", "1b", 0, 0, 0.5]], "relaxed_in": "r²SCAN", "starting_structure": "a calculated one, made by putting other elements into a structure from the Materials Project or the Crystallography Open Database and relaxing it with the learned potential PET-OMat"}, "ground_state": {"method": "r²SCAN", "program": "dft", "energy_above_hull_meV_per_atom": 11, "band_gap_eV": 2.22, "band_gap_with_spin_orbit_eV": 2.21, "magnetic_order": "none"}, "run_times": {"this_property": ["HSE06 single point with band energies, 2 runs (12 atoms): 8 s (25 k-points, bands at 1 k-point) and 21 s (36 k-points, bands at 4 k-points) on 16 vCPUs.", "HSE06+SOC single point with band energies (12 atoms, 25 k-points, bands at 1 k-point): 36 s on 16 vCPUs (AMD EPYC).", "Together these used 17 vCPU-minutes."]}}